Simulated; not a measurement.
{"formula": "Ni2CuSb", "space_group": "Fm-3m", "property": "plasma frequency and Fermi velocity", "method": {"name": "r²SCAN", "program": "The DFT code and BoltzTraP2 26.3.1", "known_error": "In our tests on 28 metals, its plasma frequencies missed the measured ones by 13% in the median and were mostly too high, most of all in the magnets Fe and FeSn, at 1.7 and 2.6 times the measured."}, "notes": ["BoltzTraP2 interpolated the bands from 145 irreducible k-points. The sums over the Fermi surface are at 300 K, without spin–orbit coupling. The plasma frequency is Drude's, unscreened. All electrons are taken to have one mean free path λ, which isn't calculated. Correlations that make electrons heavier are left out."], "structure": {"cell": {"a": 5.924}, "sites": [["Ni", "8c", 0.25, 0.25, 0.25], ["Cu", "4a", 0, 0, 0], ["Sb", "4b", 0.5, 0.5, 0.5]], "relaxed_in": "r²SCAN", "starting_structure": "a calculated one from the Materials Project"}, "values": {"plasma_frequency_eV": 6.67, "rms_fermi_velocity_1e5_m_per_s": 6.91, "resistivity_times_mean_free_path_1e-16_ohm_m2": 7.63}, "ground_state": {"method": "r²SCAN", "program": "dft", "energy_above_hull_meV_per_atom": 67, "magnetic_order": "none"}, "run_times": {"this_property": ["r²SCAN single point with band energies, 3 runs (4 atoms, 1,024 k-points): from 4 s (bands at 56 k-points) to 7 s (bands at 320 k-points) on 4 vCPUs (AMD EPYC), summing to 17 s.", "BoltzTraP2, band interpolation and Boltzmann transport, 2 runs (4 atoms, 3 bands): 11 s (56 irreducible k-points) and 12 s (145 irreducible k-points) on 4 vCPUs (AMD EPYC).", "Together these used 2.7 vCPU-minutes."]}}